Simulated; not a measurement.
{"formula": "CaMgTi2O6", "space_group": "R3", "property": "Bader charges", "method": {"name": "r²SCAN, with Bader's analysis of the density", "program": "our DFT code", "known_error": "In our tests on over 100 crystals, our DFT code's and VASP's mean charges of an element differed by 0.01 e in the median, and by about 0.3 e at most, in perchlorates, where our DFT code's match a calculation with all the electrons."}, "notes": ["A Bader charge is not an oxidation state: in a salt it's usually smaller, and in an alloy it also counts how the atoms share the space.", "Our own script averages the atoms' charges, and gives any maximum of the density on a bond between two like atoms of a non-metal or metalloid to those atoms.", "The remaining notes are on the crystal's structure and ground state.", "In a wide-gap oxide of Ti, V, Nb, Ta, Mo or W, the gap in r²SCAN is typically 0 to 15% below the measured edge of absorption, by our tests."], "structure": {"cell": {"a": 5.182, "c": 14.279}, "sites": [["Ca", "3a", 0, 0, 0], ["Mg", "3a", 0, 0, 0.2767], ["Ti", "3a", 0, 0, 0.487], ["Ti", "3a", 0, 0, 0.7812], ["O", "9b", 0.0156, 0.4181, 0.0527], ["O", "9b", 0.0248, 0.6805, 0.5417]], "relaxed_in": "r²SCAN", "starting_structure": "a calculated one, made by putting other elements into a structure from the Materials Project or the Crystallography Open Database and relaxing it with the learned potential PET-OMat"}, "values": {"mean_charges_e": {"Ca": 1.59, "Mg": 1.76, "Ti": 2.31, "O": -1.33}, "mean_basin_volumes_Å3": {"Ca": 11.3, "Mg": 4.8, "Ti": 7.0, "O": 13.4}}, "ground_state": {"method": "r²SCAN", "program": "our DFT code", "energy_above_hull_meV_per_atom": 33, "magnetic_order": "none"}, "run_times": {"this_property": ["Our DFT code, r²SCAN single point with Bader charges (10 atoms, 7×7×7 k-mesh): 15 s on 4 vCPUs (AMD EPYC)."]}}